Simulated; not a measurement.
{"formula": "Fe2Al3Si", "space_group": "Fd-3m", "property": "surface energy and work function", "of": {"face": "(1 0 0)", "terminations": ["4 Al, with Al at 0.52 Å beneath it as cut", "Al, with 2 Fe at 0.45 Å beneath it as cut"]}, "method": {"name": "r²SCAN on a slab", "program": "dft", "known_error": "In our r²SCAN tests on four faces of Fe and Ni, work functions were 0.25 to 1.0 eV too low, and Fe's mean surface energy matched measurement; other magnets' are untested."}, "notes": ["The slab was started in the crystal's magnetic order, and no other was tried at the face.", "The surface stress is rough: in our test on one face of a metal, it went from 0.8 to 1.9 N/m with the mesh and the thickness.", "The moments are sizes, for each element's outermost atoms, however deep those lie. Each is within a sphere whose radius is about 0.4 of its atom's shortest bond, so a change in that bond at the face changes the value by that alone.", "The cut breaks 20.9 Fe–Al (2.47 to 2.62 Å), 13.9 Al–Al (2.78 Å), 13.9 Al–Si (2.65 Å), 7.0 Fe–Fe (2.72 Å) and 7.0 Fe–Si (2.36 Å) bonds per nm², besides 7.0 Al–Al (3.06 Å) contacts, for the two new faces together.", "The slab's two sides differ, so its energy and stress are their means, and any pair of numbers is in the order of the terminations.", "The slab is bare and stoichiometric. A learned potential (PET-OMat) chose its cut and starting positions, from which r²SCAN relaxed it, with its middle held. A reconstruction may have been missed, and no other thickness was tried.", "The remaining notes are on the crystal's structure and ground state.", "r²SCAN puts the magnetic metals Cr, Fe and Co too low in energy beside many of their compounds, so one that has been made can seem unstable, most of all where that element is among its competing phases.", "r²SCAN can give a metal moments that are too large, or that the real one lacks, and can choose the wrong order."], "values": {"mean_surface_energy_J_per_m2": 1.69, "work_function_eV": [4.11, 4.49], "mean_tensile_surface_stress_averaged_over_directions_N_per_m": 0.8, "outer_atoms_move_out_from_slab_middle_A": [{"Al": -0.12}, {"Al": -0.28}], "moment_within_spheres_of_topmost_atoms_μB": [{"Fe": 1.82}, {"Fe": 1.75}], "their_moment_within_spheres_in_the_crystal_μB": [{"Fe": 1.27}, {"Fe": 1.27}]}, "structure": {"origin_choice": 2, "cell": {"a": 10.727}, "sites": [["Fe", "32e", 0.2148, 0.2148, 0.2148], ["Al", "48f", 0.4232, 0.125, 0.125], ["Si", "16c", 0, 0, 0]], "relaxed_in": "r²SCAN", "starting_structure": "a calculated one from the Materials Project", "slab": {"atoms": 48, "thickness_A": 10.7, "surface_cell": {"a": 7.58, "b": 7.58, "gamma": 90.0}}}, "ground_state": {"method": "r²SCAN", "program": "dft", "energy_above_hull_meV_per_atom": 8, "magnetic_order": "antiferromagnetic"}, "notes_on_the_results": {"notes": ["Another cut of this face gives 1.78 J/m², as the mean of its two sides."]}, "run_times": {"this_property": ["The learned potential PET-OMat, first guess at the structure, which DFT may not use (24 atoms): 8 s on 4 vCPUs (AMD EPYC).", "The learned potential PET-OMat, screening and relaxations of candidate slabs, 4 runs: from 63 s (at most 96 atoms, 1 face) to 3.1 min (at most 96 atoms, 4 faces) on 16 vCPUs (AMD EPYC), summing to 6.8 min.", "r²SCAN relaxation in a fixed cell, 6 runs (spin-polarised, cell with vacuum): from 13 min (48 atoms, 25 k-points, 10 steps) to 2.0 h (96 atoms, 15 k-points, 10 steps) on 16 vCPUs, summing to 3.7 h.", "r²SCAN single point, 8 runs (spin-polarised): from 3.4 min (48 atoms, 64 k-points, cell with vacuum) to 34 min (72 atoms, 48 k-points, cell with vacuum) on 16 vCPUs, summing to 1.7 h.", "r²SCAN single point, 2 runs (spin-polarised): 18 min (96 atoms, 40 k-points, cell with vacuum) and 55 min (48 atoms, 440 k-points) on 32 vCPUs.", "Together these used 126 vCPU-hours.", "These runs were for 6 cuts of its faces together."]}}